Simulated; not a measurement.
{"formula": "MgZnSi2P4", "space_group": "I-4", "property": "surface energy and band edges", "of": {"face": "(1 1 0)", "terminations": ["P, with MgSi at 0.08 Å beneath it as cut", "P, with ZnSi at 0.15 Å beneath it as cut"]}, "method": {"name": "r²SCAN on a slab, with HSE06 for the band edges that are marked so", "program": "dft", "known_error": "In our tests on ten faces, ionisation energies were on average 0.4 eV off in HSE06 and 0.8 in r²SCAN, and up to 1.1 and 1.7 too low (MgO), and seven faces' affinities 0.3 and 0.4 eV off on average, and up to 0.9 and 1.2; the surface energy is untested."}, "notes": ["The band edges are the crystal's own, and leave out the face's states in the gap, which either side may hold.", "The cut breaks 4.9 Si–P (2.25 to 2.26 Å), 2.5 Mg–P (2.50 Å) and 2.5 Zn–P (2.40 Å) bonds per nm², for the two new faces together.", "The slab's two sides differ, so its energy and stress are their means, and any pair of numbers is in the order of the terminations.", "The slab is bare and stoichiometric. A learned potential (PET-OMat) chose its cut and starting positions, from which r²SCAN relaxed it, with its middle held. A reconstruction may have been missed.", "The remaining notes are on the crystal's structure and ground state.", "The gap in r²SCAN is typically 20 to 30% too narrow, by our tests."], "values": {"mean_surface_energy_J_per_m2": 0.91, "ionisation_energy_eV": [5.39, 5.9], "electron_affinity_eV": [3.79, 4.3], "ionisation_energy_hse06_eV": [5.69, 6.15], "electron_affinity_hse06_eV": [3.67, 4.14], "empty_surface_states_below_conduction_bottom_eV": 0.4, "mean_tensile_surface_stress_averaged_over_directions_N_per_m": 0.9, "outer_atoms_move_out_from_slab_middle_A": [{"P": 0.24}, {"P": 0.31}]}, "structure": {"cell": {"a": 5.525, "c": 10.435}, "sites": [["Mg", "2a", 0, 0, 0], ["Zn", "2c", 0, 0.5, 0.25], ["Si", "2b", 0, 0, 0.5], ["Si", "2d", 0, 0.5, 0.75], ["P", "8g", 0.2201, 0.2413, 0.6289]], "relaxed_in": "r²SCAN", "starting_structure": "a calculated one from the Open Quantum Materials Database", "slab": {"atoms": 40, "thickness_A": 19.5, "surface_cell": {"a": 6.52, "b": 6.52, "gamma": 106.4}}}, "ground_state": {"method": "r²SCAN", "program": "dft", "energy_above_hull_meV_per_atom": 16, "magnetic_order": "none"}, "run_times": {"this_property": ["The learned potential PET-OMat, first guess at the structure, which DFT may not use (8 atoms): 7 s on 4 vCPUs (AMD EPYC).", "The learned potential PET-OMat, screening and relaxations of candidate slabs, 3 runs (at most 128 atoms): from 67 s (1 face) to 8.3 min (14 faces) on 16 vCPUs, summing to 11 min.", "r²SCAN single point, 31 runs: from 9 s (24 atoms, 16 k-points, cell with vacuum) to 4.4 min (80 atoms, 54 k-points, cell with vacuum) on 16 vCPUs, summing to 39 min.", "r²SCAN single point, 4 runs: from 11 s (8 atoms, 112 k-points) to 18 s (16 atoms, 40 k-points) on 4 vCPUs, summing to 64 s.", "r²SCAN relaxation in a fixed cell (24 atoms, 9 k-points, cell with vacuum, 6 steps): 39 s on 4 vCPUs (AMD EPYC).", "r²SCAN relaxation in a fixed cell, 11 runs (cell with vacuum): from 30 s (40 atoms, 9 k-points, 5 steps) to 4.7 min (80 atoms, 24 k-points, 9 steps) on 16 vCPUs (AMD EPYC), summing to 15 min.", "r²SCAN single point with band energies, 4 runs (cell with vacuum): from 50 s (40 atoms, 16 k-points, bands at 20 k-points) to 5.1 min (80 atoms, 54 k-points, bands at 17 k-points) on 16 vCPUs (AMD EPYC), summing to 9.6 min.", "r²SCAN single point with band energies (8 atoms, 4×4×4 k-mesh, bands at 1 k-point): 6 s on 4 vCPUs (AMD EPYC).", "HSE06 single point with band energies (8 atoms, 4×4×4 k-mesh, bands at 1 k-point): 10 s on 16 vCPUs (AMD EPYC).", "HSE06 single point, 5 runs (cell with vacuum): from 98 s (24 atoms, 4 k-points) to 30 min (48 atoms, 8 k-points) on 16 vCPUs (AMD EPYC), summing to 98 min.", "Together these used 46 vCPU-hours.", "These runs were for 7 cuts of its faces together."]}}